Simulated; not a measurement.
{"formula": "ZrTi2AuC", "space_group": "P4/mmm", "property": "Bader charges", "method": {"name": "r²SCAN, with Bader's analysis of the density", "program": "our DFT code", "known_error": "In our tests on over 100 crystals, our DFT code's and VASP's mean charges of an element differed by 0.01 e in the median, and by about 0.3 e at most, in perchlorates, where our DFT code's match a calculation with all the electrons."}, "notes": ["A Bader charge is not an oxidation state: in a salt it's usually smaller, and in an alloy it also counts how the atoms share the space.", "Our own script averages the atoms' charges, and gives any maximum of the density on a bond between two like atoms of a non-metal or metalloid to those atoms.", "Electrons between the atoms, as in an electride, count as an atom's unless the density has a maximum there.", "The values leave out spin–orbit coupling."], "values": {"mean_charges_e": {"Zr": 1.74, "Ti": 1.47, "Au": -2.38, "C": -2.29}, "mean_basin_volumes_Å3": {"Zr": 13.2, "Ti": 10.6, "Au": 30.6, "C": 13.7}}, "structure": {"cell": {"a": 4.197, "c": 4.472}, "sites": [["Zr", "1a", 0, 0, 0], ["Ti", "2e", 0, 0.5, 0.5], ["Au", "1c", 0.5, 0.5, 0], ["C", "1b", 0, 0, 0.5]], "relaxed_in": "r²SCAN", "starting_structure": "a calculated one from the Alexandria database"}, "ground_state": {"method": "r²SCAN", "program": "our DFT code", "energy_above_hull_meV_per_atom": 51, "magnetic_order": "none"}, "run_times": {"this_property": ["Our DFT code, r²SCAN single point with Bader charges (5 atoms, 1,134 k-points): 12 s on 4 vCPUs (AMD EPYC)."]}}